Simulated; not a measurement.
{"formula": "Ba2Rh5Ga4", "space_group": "Fmmm", "property": "orbital make-up of the electronic states", "method": {"name": "r²SCAN, with Löwdin's projections of the states", "program": "our DFT code", "known_error": "In our tests on 61 crystals, our DFT code and VASP agreed within 0.05 eV on a centre and 1 point on a share nine times in ten, but another choice of orbitals often changes a share by 10 to 60% of itself, and typically moves a centre by 0.1 eV, or by 0.3 for an early metal's d and 0.7 for a metal's p."}, "notes": ["Our DFT code projects the states on free atoms' orbitals, made orthogonal by Löwdin's method, and our own script averages over energy, so counts and shares are approximate.", "A shell's centre is the mean energy of the middle 80% of its filled states, over all its element's atoms, and its marks are the means around their 10% and 90% points. Its count includes its share of the bonds, so a formally empty shell has one too.", "Energies are from the Fermi level, and states are counted down to −12 eV, or −17 for Ba 5p, Ga 4s and Ga 4p. A shell may have gaps between its marks, so its centre is a mean and needn't be a level. Weight in a distant band can pull a mark far out, and the centre too.", "Densities of states are of both spins, and are converged to about 5%, except beside narrow peaks and in dips. Those at the Fermi level are averaged over about 0.1 eV, so beside a steep edge they take in its tail.", "The rest of the states lies in shells that aren't named, such as most elements' outer s, or in no orbital, as between the atoms. Most metals' empty p shells aren't projected on, so their neighbours' counts and shares take in part of that weight.", "The empty d shell of Ba is projected on for the shares, and not for the counts.", "The d shell of Ba is wide enough to take in part of the neighbours' states, so its weight at the Fermi level can be too high.", "These states are calculated without spin–orbit coupling, which would split Ba 5p."], "structure": {"cell": {"a": 6, "b": 10.36, "c": 14.025}, "sites": [["Ba", "8i", 0, 0, 0.3691], ["Rh", "4a", 0, 0, 0], ["Rh", "8e", 0.25, 0.25, 0], ["Rh", "8f", 0.25, 0.25, 0.25], ["Ga", "16m", 0, 0.1611, 0.1288]], "relaxed_in": "r²SCAN", "starting_structure": "a calculated one from the Alexandria database"}, "values": {"filled_shells": {"Ba 5p": {"electrons_per_atom": 5.9, "centre_eV": -13.15, "lower_mark_eV": -13.5, "upper_mark_eV": -12.1}, "Rh 4d": {"electrons_per_atom": 8.5, "centre_eV": -2.04, "lower_mark_eV": -3.8, "upper_mark_eV": -0.8}, "Ga 4s": {"electrons_per_atom": 1.3, "centre_eV": -6.58, "lower_mark_eV": -7.9, "upper_mark_eV": -3.1}, "Ga 4p": {"electrons_per_atom": 2.1, "centre_eV": -2.76, "lower_mark_eV": -6.2, "upper_mark_eV": -0.6}}, "states_at_the_fermi_level_per_eV_per_atom": 0.45, "mean_states_per_eV_per_atom_in_ranges_from_the_fermi_level": {"−1.5 to 0 eV": 1.05, "−0.3 to 0 eV": 0.49, "0 to 0.3 eV": 0.36, "0 to 1.5 eV": 0.37}, "shares_at_the_fermi_level_percent": {"Rh 4d": 47, "Ga 4p": 32, "Ba 5d": 9, "Ga 4s": 3, "the rest": 9}, "states_at_the_fermi_level_per_eV_per_atom_of_its_element": {"Ba 5d": 0.21, "Rh 4d": 0.46, "Ga 4s": 0.039, "Ga 4p": 0.4}}, "ground_state": {"method": "r²SCAN", "program": "our DFT code", "energy_above_hull_meV_per_atom": 32, "magnetic_order": "none"}, "notes_on_the_results": {"notes": ["Within 1.5 eV of the Fermi level the density of states, per eV and atom and averaged over about 0.1 eV, is highest (1.75) at −1.10 eV. Within 1.5 eV of the Fermi level it is lowest (0.23) at +0.85 eV."]}, "run_times": {"this_property": ["Our DFT code, r²SCAN single point with density of states, 2 runs (11 atoms, 7×7×7 k-mesh, 14×14×14 k-mesh for the density of states): 33 to 44 s each on 16 vCPUs (AMD EPYC).", "Of these, the runs added for the analysis of the shells (methods run: r²SCAN) used 12 vCPU-minutes.", "Of these, the runs added for the analysis of the Fermi level (methods run: r²SCAN) used 8.8 vCPU-minutes.", "A calculation may also rest on runs that weren't added for it."]}}